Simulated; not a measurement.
{"formula": "K2Se2O7", "space_group": "C2/c", "property": "band gap", "method": {"name": "HSE06, without phonons or spin–orbit coupling, but for the values that name the coupling", "program": "dft"}, "notes": ["Coordinates of k are in the reciprocal axes of the conventional cell."], "caution": "The crystal's structure or ground state is in some doubt; see the notes after the results.", "values": {"band_gap_eV": 5.35, "gap_type": "indirect", "valence_top_at": "zone-boundary point k = (0.5, 0.5, 0)", "conduction_bottom_at": "Γ", "least_direct_gap_eV": 5.42, "least_direct_gap_at": "Γ", "band_gap_with_spin_orbit_eV": 5.35}, "structure": {"cell": {"a": 12.833, "b": 7.536, "c": 7.499, "beta": 93.84}, "sites": [["K", "8f", 0.1454, 0.1469, 0.3668], ["Se", "8f", 0.1064, 0.321, 0.8717], ["O", "4e", 0, 0.5655, 0.25], ["O", "8f", 0.0557, 0.1988, 0.0216], ["O", "8f", 0.1632, 0.2001, 0.7279], ["O", "8f", 0.174, 0.4889, 0.9462]], "relaxed_in": "r²SCAN", "starting_structure": "a calculated one from the Materials Project"}, "ground_state": {"method": "r²SCAN", "program": "dft", "energy_above_hull_meV_per_atom": 0, "band_gap_eV": 4.03, "magnetic_order": "none"}, "notes_on_the_results": {"notes": ["Spin–orbit coupling doesn't change the gap in r²SCAN on this structure, and so is taken not to change HSE06's.", "The remaining notes are on the crystal's structure and ground state.", "Learned potentials relaxed some other structures of this formula and put them higher, and DFT didn't calculate them, so one may still be lower."], "on_the_method": {"known_error": "In our tests on crystals other than halides to which it gave 4 to 6 eV, HSE06 missed 14 measured band gaps by 0.4 eV on average, nearly always too narrow, and 28 edges of absorption by as much, either way."}}, "run_times": {"this_property": ["HSE06 single point with band energies (22 atoms, 18 k-points, bands at 5 k-points): 63 s on 16 vCPUs (AMD EPYC).", "r²SCAN+SOC single point with band energies (22 atoms, 3×3×3 k-mesh, with a search for the band edges over many further k-points): 18 s on 16 vCPUs (AMD EPYC).", "Together these used 22 vCPU-minutes.", "Of these, the runs added for a study of the band edges with spin–orbit coupling (methods run: r²SCAN+SOC) used 4.8 vCPU-minutes.", "A calculation may also rest on runs that weren't added for it."]}}